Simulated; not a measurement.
{"formula": "Ca3Ga3SbSi2O14", "space_group": "P321", "property": "Seebeck coefficient against doping and temperature", "of": {"carriers": "holes"}, "method": {"name": "Boltzmann equation at a constant relaxation time, on HSE06's bands with spin–orbit coupling, as our own script fitted them to its levels and r²SCAN's", "program": "The DFT code and BoltzTraP2 26.3.1"}, "notes": ["BoltzTraP2 interpolated the bands from 51 k-points that symmetry leaves distinct, and misses further points near the edges by about 4 meV.", "Each mass is that of one parabolic band with as many holes and the same conductivity or Seebeck coefficient.", "The values without an axis are for grains of all orientations side by side.", "While one sign of carrier conducts, the coefficient depends on how the relaxation time changes with energy, and not on its length. The second set of values has scattering in proportion to the density of states, which in doped crystals missed measurements by more, nearly always falling short, and sometimes had the wrong sign.", "Doping only moves the Fermi level in the static crystal's bands, which is crude at 10²¹ per cm³. Phonon drag and polarons are left out, and whether the crystal can be so doped or so heated isn't calculated.", "The remaining notes are on the crystal's structure and ground state.", "The gap in r²SCAN is typically 20 to 30% too narrow, by our tests."], "caution": "Some of these results are doubtful; see the notes after them.", "values": {"net_doping_per_cm3": [1e+18, 1e+19, 1e+20, 1e+21], "seebeck_coefficient_microvolt_per_K": {"300 K": [787, 588, 390, 194], "600 K": [848, 649, 451, 253], "900 K": [876, 677, 479, 280]}, "seebeck_coefficient_with_scattering_by_density_of_states_microvolt_per_K": {"300 K": [752, 553, 356, 162], "600 K": [827, 629, 431, 235], "900 K": [872, 673, 475, 278]}, "seebeck_coefficient_by_axis_microvolt_per_K": {"a": {"300 K": [792, 593, 395, 197], "600 K": [852, 654, 455, 258], "900 K": [878, 680, 482, 282]}, "c": {"300 K": [782, 584, 386, 192], "600 K": [844, 645, 447, 249], "900 K": [873, 675, 476, 278]}}, "conductivity_over_relaxation_time_1e18_per_ohm_m_s": {"300 K": [0.0032, 0.032, 0.32, 3.0], "600 K": [0.0022, 0.022, 0.22, 2.1], "900 K": [0.0017, 0.017, 0.17, 1.6]}, "conductivity_over_relaxation_time_by_axis_1e18_per_ohm_m_s": {"a": {"300 K": [0.0022, 0.022, 0.22, 2.1], "600 K": [0.0016, 0.016, 0.16, 1.5], "900 K": [0.0012, 0.012, 0.12, 1.2]}, "c": {"300 K": [0.0052, 0.052, 0.51, 4.7], "600 K": [0.0034, 0.034, 0.34, 3.3], "900 K": [0.0026, 0.026, 0.26, 2.5]}}, "fermi_level_below_the_valence_band_top_eV": {"300 K": [-0.18, -0.12, -0.06, 0.0], "600 K": [-0.42, -0.3, -0.18, -0.06], "900 K": [-0.67, -0.49, -0.31, -0.13]}, "conductivity_mass_in_electron_masses": {"300 K": [8.8, 8.8, 8.8, 9.4], "600 K": [13, 13, 13, 13], "900 K": [17, 17, 17, 17]}, "seebeck_mass_in_electron_masses": {"300 K": [9.7, 9.7, 9.6, 9.2], "600 K": [7.8, 7.8, 7.7, 7.5], "900 K": [6.4, 6.4, 6.4, 6.2]}, "highest_power_factor_over_relaxation_time_1e10_W_per_m_K2_s": {"300 K": 11, "600 K": 13, "900 K": 13}, "doping_at_that_power_factor_per_cm3": {"300 K": 1e+21, "600 K": 1e+21, "900 K": 1e+21}, "seebeck_coefficient_at_that_power_factor_microvolt_per_K": {"300 K": 194, "600 K": 253, "900 K": 280}, "gap_of_these_bands_eV": 5.51}, "structure": {"cell": {"a": 8.099, "c": 4.994}, "sites": [["Ca", "3e", 0.4265, 0, 0], ["Ga", "3f", 0.7467, 0, 0.5], ["Sb", "1a", 0, 0, 0], ["Si", "2d", "1/3", "2/3", 0.4512], ["O", "2d", "1/3", "2/3", 0.7712], ["O", "6g", 0.0857, 0.2256, 0.7661], ["O", "6g", 0.156, 0.68, 0.3128]], "relaxed_in": "r²SCAN", "starting_structure": "a calculated one from the Materials Cloud three-dimensional crystals database, as copied in the data set Massive Atomic Diversity"}, "ground_state": {"method": "r²SCAN", "program": "dft", "energy_above_hull_meV_per_atom": 0, "magnetic_order": "none"}, "notes_on_the_results": {"notes": ["The holes are so heavy that they may hop rather than move in bands, which the calculation assumes.", "The bands are r²SCAN's, corrected by a fit to HSE06's own levels at 36 k-points. Near the edges the fit misses a point that is left out of it by about 2 meV, on average.", "The bands have a gap of 5.51 eV, against a gap of 4.42 eV in r²SCAN with spin–orbit coupling.", "Within 0.3 eV of their top, the valence bands have maxima at A (one valley, shared by 2 bands), at A (one valley, with one spin, 0.04 eV lower), at A (one valley, 0.06 eV lower), at A (one valley, with one spin, 0.08 eV lower) and further off at other points. Valleys with a barrier of under 15 meV between them count as one. Where the coupling parts the spins, a valley that is named for a point may lie beside it.", "The highest power factor is sought among the dopings of 10¹⁷ to 10²¹ per cm³ that give the coefficient the carriers' own sign, and leave the Fermi level within 0.5 eV of the gap. At 300, 600 and 900 K it is still rising at one of those limits."], "on_the_method": {"known_error": "In our only tests with gaps over 1 eV in r²SCAN, on three oxides and TiCoSb, whose gaps reach 2.2 eV, it fell short of all 14 measured coefficients, typically by a third."}}, "run_times": {"this_property": ["r²SCAN+SOC single point with band energies, 6 runs (23 atoms, 36 k-points): from 24 s (bands at 3 k-points) to 91 s (bands at 52 k-points) on 16 vCPUs (AMD EPYC), summing to 4.3 min.", "Gaussian-process model of a hybrid's correction to the bands, 3 runs: 2 s each on 4 vCPUs (AMD EPYC), summing to 6 s.", "HSE06+SOC single point with band energies, 3 runs (23 atoms, 16 k-points, light settings): from 3.0 min (bands at 9 k-points) to 4.3 min (bands at 12 k-points) on 32 vCPUs (AMD EPYC), summing to 10 min.", "BoltzTraP2, band interpolation and Boltzmann transport (23 atoms, 34 bands, 51 irreducible k-points): 10 s on 4 vCPUs (AMD EPYC).", "BoltzTraP2, band interpolation and search for valleys (23 atoms, 34 bands, 51 irreducible k-points): 4 s on 4 vCPUs (AMD EPYC).", "Together these used 6.7 vCPU-hours."]}}